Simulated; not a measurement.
{"fragment": "Ir", "formula": "Ir", "covered_by": "O*, 4 in the cell, or 3.7 a nm²", "face": "Ir(211)", "about": "Part of a network of reactions for the thermal atomic layer deposition of Ir on itself. The slab was cut from the crystal at rev-vdW-DF2's lattice (a = 3.859 Å), and is 8.5 Å thick, with its lowest 50% of atoms held. It has (111) terraces three atoms wide, between (100) steps. In rev-vdW-DF2's tests of this slab with Cl, CO and an adatom, a finer k-mesh than the energies' moved an energy of adsorption by up to 0.008 eV (0.4%), a wider cell (where the site was the same) by 0.009 eV (0.5%), and more held layers by 0.02 eV (1.2%), where the percentages are of those energies' mean size.", "method": "Plane-wave PAW DFT in our DFT code. rev-vdW-DF2 made the structures and vibrations, from starts that learned potentials proposed, and r²SCAN+rVV10, optB88-vdW and RPBE are single points on those structures. optB88-vdW is close kin to rev-vdW-DF2, so their agreement shows little. RPBE has no dispersion, so it binds large fragments too weakly, to the slab and to each other. A star marks what is adsorbed. Energies are electronic, with no zero-point energy unless they say so. PET-MAD ran with D3 dispersion. The slab is Ir72, with its lowest 36 atoms held, in a cell of 1.09 nm² by 22.5 Å, with a dipole correction. Its k-mesh is 2×2 shifted for structures and 3×3 shifted for energies, which are extrapolated from a Gaussian smearing of 0.2 eV. Each energy had a search for lower electronic states. rev-vdW-DF2's also tested for a magnet, and the other methods have spin only where it found one. In a bond or a structure the slab's atoms are marked (s) and the layer's (l), and z is from the slab's highest atom under the layer alone. Atoms count as bonded within 1.22 times the sum of their covalent radii plus 0.1 Å, and hollows of different stacking aren't told apart. Wavenumbers are with the slab held still, so by the reduced mass the stretch of a bond to one of its atoms is too low, by up to about half where that atom is much the lighter. The layer is held still too, so the stretch of a heavy atom's bond to one of its light atoms can be several times too low. The layer's copies are spectators, and whatever the equation names is added to them. Every structure has that same count, which stay whole on the slab but are arranged anew, and its energy is taken against the layer alone, as its own search arranged it, which needn't be the lowest way. What is added can squeeze the spectators into the rest of a small cell, which can cost more than on a wide face at this coverage. Only a metal atom that is added, bare or in a complex, may bond to spectators, and not if one of its ligands is their like. Any other bond to one counts as another species, and so as another step. Whether such a layer would form, or last at a process's temperature, isn't tested here.", "the_layer_alone_in_rev-vdW-DF2": {"copies_by_their_bonds": {"O to 2 Ir": 4}}, "known_errors": ["Against 9 binding energies of H, O and small molecules on Ru, Rh and Ir, derived from measurements, the mean absolute error was 0.33 eV (29% of the mean size) in rev-vdW-DF2, 0.49 (43%) in r²SCAN+rVV10, 0.33 (29%) in optB88-vdW and 0.29 (25%) in RPBE. In rev-vdW-DF2, all of them were too strong. RPBE's error is mostly that of NH₃ and two alkanes, which it binds too weakly or not at all. In rev-vdW-DF2, 7 differences between them of over 0.2 eV (0.61 on average) were 25% off, and 100% had the right sign. So rev-vdW-DF2 missed our pass mark (0.2 eV and 25%, with differences under 50% off and 85% right in sign). Trends between faces are barely tested. No measured case had a halogen, a precursor or a large ligand, or was on Mo or a compound.", "That check is of clean faces. Among spectators only two values were checked, water's binding among O on Ru and CO's barrier to burning among O on Rh (with 0.44 of a layer, against the measured 0.5), and the mean absolute error was 0.18 eV (20% of the mean size) in rev-vdW-DF2, 0.33 (37%) in r²SCAN+rVV10, 0.18 (21%) in optB88-vdW and 0.27 (30%) in RPBE. These are too few for a pass.", "A lower arrangement may exist. A fragment that is no step's reactant has seldom had such a start.", "Of 161 random states and tops on covered faces, a search twice as long from another seed found one lower by over 0.1 eV for 29 (18%), by 1.12 eV at most, and only a higher one for 25. It found one for 1 of the 2 that had none.", "In 14 random cases with no spin in the narrower cells, VASP's r²SCAN+rVV10 gave the saddles' heights over their two ends within 0.008 eV of this program's on average (1.0% of their mean size), and 0.04 eV at worst."], "search": "The learned potential PET-MAD relaxed 62 starts, and then 32 changes to the lowest. Another learned potential relaxed the lowest again. DFT relaxed 2 of the proposed structures.", "reaction": "Ir(solid) → Ir*", "its_energy_eV": {"covered": {"rev-vdW-DF2": 0.72, "r²SCAN+rVV10": 0.66, "optB88-vdW": 0.72, "RPBE": 0.79, "range": "0.13 eV, 18% of their mean size (0.06 eV without RPBE)", "signs": "agree"}, "clean": {"rev-vdW-DF2": 0.52, "r²SCAN+rVV10": 0.51, "optB88-vdW": 0.49, "RPBE": 0.47}}, "rise_from_the_clean_face_eV": {"rev-vdW-DF2": 0.2, "r²SCAN+rVV10": 0.15, "optB88-vdW": 0.23, "RPBE": 0.32, "range": "0.17 eV, 76% of their mean size (0.08 eV without RPBE)", "signs": "agree"}, "in_rev-vdW-DF2": {"bonded": "Ir to 5 Ir; Ir to a spectator's O", "bonded_on_the_clean_face": "Ir to 5 Ir", "bonds_to_the_slab_Å": {"Ir1–Ir(s)": [2.56, 2.56, 2.6, 2.66, 2.66]}, "bader_charge_e": 0.27, "work_function_eV": {"the_layer_alone": 6.24, "with_it": 6.02}, "wavenumbers_cm-1": "109 144 172", "to_the_nearest_spectators_Å": ["Ir1–O(l) 2.02", "Ir1–O(l) 3.52", "Ir1–O(l) 3.52"], "structure_Å": "Ir1 0.00 0.00 0.58; Ir(s) -1.04 0.95 -1.56; Ir(s) 1.14 -0.83 -1.56; Ir(s) 1.40 1.71 -0.79; Ir(s) -2.44 -0.91 0.02; Ir(s) -0.40 -2.57 0.02; O(l) -1.12 -1.37 1.55; O(l) -3.44 0.33 1.26; O(l) 1.01 -3.31 1.26"}, "run_times": ["a search for a fragment's layers with the learned potential PET-MAD (94 atoms): 4,144 s on 16 vCPUs (AMD EPYC).", "anneals by molecular dynamics, and relaxations with a learned potential, and not DFT (76 atoms): 67 s on one shared H100.", "relaxations with a learned potential, and not DFT, 2 runs (76 to 77 atoms): 1 s each on one shared H100.", "rev-vdW-DF2 relaxation of a slab in our DFT code, 6 runs (76 to 77 atoms): 75 to 393 s each on 16 vCPUs (AMD EPYC, Intel Xeon).", "rev-vdW-DF2 single point on a slab in our DFT code, with a search for lower electronic states, 4 runs (76 to 77 atoms): 27 to 326 s each on 16 vCPUs (AMD EPYC).", "a search for a fragment's poses with the learned potential PET-MAD (73 atoms): 60 s on 16 vCPUs (AMD EPYC).", "a search for a fragment's poses among spectators with the learned potential PET-MAD (77 atoms): 235 s on 16 vCPUs (AMD EPYC).", "r²SCAN+rVV10 single point on a slab in our DFT code, with a search for lower electronic states, 2 runs (76 to 77 atoms): 212 to 378 s each on 16 vCPUs (AMD EPYC, Intel Xeon).", "optB88-vdW single point on a slab in our DFT code, with a search for lower electronic states, 2 runs (76 to 77 atoms): 48 to 105 s each on 16 vCPUs (AMD EPYC, Intel Xeon).", "RPBE single point on a slab in our DFT code, with a search for lower electronic states, 2 runs (76 to 77 atoms): 96 to 143 s each on 16 vCPUs (Intel Xeon).", "rev-vdW-DF2 force constants of an adsorbate by finite differences in our DFT code (77 atoms): 173 s on 16 vCPUs (Intel Xeon)."]}